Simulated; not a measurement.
{"guest": "N", "face": "Ru(0001)", "about": "N on the face and between the atoms under it. That bears on whether it gathers at the face of a growing film of Ru, or is buried in it. The face was cut from the crystal with a = 2.71, c = 4.28 Å.", "coverage": "3 N atoms in the cell, or 5.2 on each nm². One goes under the face while the others stay on their sites.", "method": "Plane-wave PAW DFT in VASP 6.6.1, with its usual datasets at 450 eV. rev-vdW-DF2 made the structures, from the proposals of the learned potential PET-MAD. RPBE, BEEF-vdW and r²SCAN+rVV10 are single points on those, with all lengths scaled to each one's own lattice. The face is an ideal one, in a small cell with no other defect, and energies are electronic unless they say otherwise. The slab is Ru54, 10.6 Å thick with its lowest 18 atoms held, in a cell of 0.57 nm² by 24.2 Å. Its k-mesh is 3×3 for structures and 4×4 shifted for energies, which are extrapolated from a Gaussian smearing of 0.2 eV, and have a dipole correction. The slab's runs have no spin, and each state was tested for a magnet from one start in rev-vdW-DF2. Against rev-vdW-DF2's, lengths are +0.9% in RPBE, +0.8% in BEEF-vdW, -0.3% in r²SCAN+rVV10. A depth is measured from the surface that a ball of radius 4 Å traces as it rolls over the film's nuclei. An atom is on the face where that is negative, shallow down to 2.15 Å, and deep from there to 4.3 Å.", "search": "PET-MAD relaxed 64 layers on the lone atom's sites, and DFT 1 of them. The layer is the lowest whose atoms all stay apart and on the face. The atom that goes under is PET-MAD's most weakly bound, among those whose removal moves no other by over 0.9 Å, if there are any. PET-MAD relaxed 209 starts of that atom, on the face and under it, and found 34 minima that leave the other atoms on their sites. DFT relaxed the lowest few of each zone, and also started in up to three shallow holes where PET-MAD has no minimum. A zone's state is the lowest that ended there. Any structure in which whole planes of the film had slid was set aside, even if lower, since these values are for the unfaulted film. PET-MAD then tried 96 bands between near minima, and 48 pushes of the atom. A top is the highest saddle that DFT converged on the lowest route that was found between two states, and was followed down on both sides. A route may begin at any site on the face whose depth is less than −0.8 Å, since moves along the face are taken to be easier. A lower state or route may exist, and a hop this near the face needn't have the bulk's barrier. Last, as a test, each buried state with a film atom over 0.6 Å off its clean site was shaken at random, by about 0.08 Å an atom, and relaxed again. One such shake can miss an unstable state.", "known_errors": ["Our check against measurements, mostly quoted ones, had only lone atoms in pure metals, with no halogen and only two on a lattice site. It added the interstitials' zero-point energies. For the deepest H's energy against the enthalpy of solution in the bulk, in 14 cases (H), rev-vdW-DF2 was off by a mean 0.11 eV (24% of their mean size), and by 21% in the changes between them, which met our mark. The first figure is 42% in RPBE, 52% in BEEF-vdW and 23% in r²SCAN+rVV10. For the face's state against the deepest, beside the enthalpy of segregation, in 15 cases (C, S, Si and H), rev-vdW-DF2 was off by a mean 0.29 eV (23% of their mean size), and by 56% in the changes between them, which missed our mark. The first figure is 25% in RPBE, 25% in BEEF-vdW and 30% in r²SCAN+rVV10. Those on a lattice site were off by 0.70 eV (50%) and 0.75 eV (79%), against measurements that we had marked beforehand as weak.", "For the barriers against measured ones, most of which are of diffusion in the bulk and were set beside the inner hop's, in 15 cases (C, H, N and O), rev-vdW-DF2 was off by a mean 0.24 eV (18% of their mean size), and by 34% in the changes between them, which missed our mark. The first figure is 17% in RPBE, 19% in BEEF-vdW and 19% in r²SCAN+rVV10.", "In random samples, the differences between a case's states and tops moved by a mean 0.01 eV (1% of their mean size) and at most 0.10 eV, in 174 cases, with two more k-points each way in rev-vdW-DF2. Lone atoms' formation energies then moved by a mean 0.01 eV (1% of their mean size) and at most 0.14 eV, in 171 cases. The Bader charges' grid wasn't tested.", "Our DFT code, a second code with its own datasets, differed on the energies between states and tops by a mean 0.02 eV (1% of their mean size) and at most 0.14 eV, in 122 cases, and in r²SCAN+rVV10 by a mean 0.02 eV (1% of their mean size) and at most 0.15 eV, in 122 cases. It didn't repeat the formation energies.", "On lattice sites, a larger slab moved those differences in rev-vdW-DF2 by a mean 0.11 eV (13% of their mean size) and at most 0.53 eV, in 18 cases, and the formation energies by a mean 0.09 eV (5% of their mean size) and at most 0.59 eV, in 20 cases.", "Between the atoms, a larger slab moved those differences in rev-vdW-DF2 by a mean 0.08 eV (4% of their mean size) and at most 0.37 eV, in 9 cases, and the formation energies by a mean 0.05 eV (4% of their mean size) and at most 0.20 eV, in 9 cases.", "With three times the starts, on the same potential, 1 of 119 states and 1 of 15 tops were new or over 0.05 eV lower."], "states": {"on the face": {"mean_formation_energy_eV": {"from": "NH3 less 3/2 H2, in the gas", "rev-vdW-DF2": -0.11, "RPBE": 0.27, "BEEF-vdW": 0.08, "r²SCAN+rVV10": -0.03, "range": "0.38 eV, 310% of their mean size", "signs": "differ"}, "in_rev-vdW-DF2": {"depth_Å": -1.41, "height_over_the_clean_face's_outermost_atoms_Å": 1.13, "nearest_neighbours_Å": {"Ru": [1.92, 1.92, 1.92]}, "nearest_other_guest_Å": 4.69, "bader_charge_e": -0.8, "largest_move_of_a_film_atom_Å": 0.05, "strain_energy_of_the_film_without_its_guests_on_the_structures_mesh_eV": 0.16, "wavenumbers_cm-1": "469 471 579", "it_and_its_neighbours_Å": "N 0.00 0.00 1.13; Ru -1.37 -0.79 0.04; Ru 1.37 -0.79 0.04; Ru 0.00 1.58 0.04; N 0.00 -4.69 1.13; N -4.06 -2.35 1.13"}}, "shallow": {"energy_over_that_on_the_face_eV": {"rev-vdW-DF2": 1.82, "RPBE": 1.9, "BEEF-vdW": 1.82, "r²SCAN+rVV10": 1.87, "range": "0.08 eV, 4% of their mean size", "signs": "agree"}, "in_rev-vdW-DF2": {"depth_Å": 1.56, "height_over_the_clean_face's_outermost_atoms_Å": -1.09, "nearest_neighbours_Å": {"Ru": [1.84, 1.93, 1.93, 1.94]}, "nearest_other_guest_Å": 3.04, "bader_charge_e": -0.86, "largest_move_of_a_film_atom_Å": 0.76, "strain_energy_of_the_film_without_its_guests_on_the_structures_mesh_eV": 2.53, "wavenumbers_cm-1": "567 575 784", "it_and_its_neighbours_Å": "N 0.00 0.00 -1.09; Ru 0.00 0.00 0.76; Ru 0.00 -1.65 -2.09; Ru -1.43 0.82 -2.09; Ru 1.43 0.83 -2.10; N -2.71 -1.57 1.13; N 1.60 0.92 1.33"}}, "deep": {"energy_over_that_on_the_face_eV": {"rev-vdW-DF2": 2.18, "RPBE": 2.3, "BEEF-vdW": 2.22, "r²SCAN+rVV10": 2.28, "range": "0.12 eV, 5% of their mean size", "signs": "agree"}, "in_rev-vdW-DF2": {"depth_Å": 2.83, "height_over_the_clean_face's_outermost_atoms_Å": -3.04, "nearest_neighbours_Å": {"Ru": [1.99, 2.01, 2.01, 2.03, 2.03, 2.03]}, "nearest_other_guest_Å": 4.47, "bader_charge_e": -1.03, "largest_move_of_a_film_atom_Å": 0.2, "strain_energy_of_the_film_without_its_guests_on_the_structures_mesh_eV": 1.41, "wavenumbers_cm-1": "439 523 530", "it_and_its_neighbours_Å": "N 0.00 0.00 -3.04; Ru -1.46 -0.84 -1.99; Ru 1.46 -0.86 -1.95; Ru -0.02 1.69 -1.95; Ru -0.02 -1.65 -4.23; Ru -1.44 0.81 -4.23; Ru 1.43 0.83 -4.22; N -1.36 3.90 1.15; N -1.34 -0.78 1.15"}}}, "barriers": {"rates": "By transition-state theory for one atom, at kT/h over the highest in free energy of the top and the two states, with no tunnelling or count of equivalent paths. Only that atom vibrates, harmonically and as in rev-vdW-DF2, with modes under 50 cm⁻¹ raised to that. At a top it has the two modes across its own motion.", "°C": [200, 300, 400], "from the face to the shallow state": {"route": "PET-MAD's route has 5 saddles, of which DFT tried the highest 4. DFT tried the tops of 3 routes.", "inward": {"barrier_eV": {"rev-vdW-DF2": 2.73, "RPBE": 2.81, "BEEF-vdW": 2.71, "r²SCAN+rVV10": 2.84, "range": "0.13 eV, 5% of their mean size"}, "rev-vdW-DF2_zero_point_change_to_the_top_eV": -0.01, "rev-vdW-DF2_prefactor_at_300_°C_per_s": "7.1e+12", "log10_rate_constant_per_s": {"rev-vdW-DF2": [-16.1, -11.0, -7.5], "RPBE": [-17.0, -11.8, -8.1], "BEEF-vdW": [-15.8, -10.8, -7.3], "r²SCAN+rVV10": [-17.3, -12.0, -8.3], "range": [1.5, 1.2, 1.0]}}, "outward": {"barrier_eV": {"rev-vdW-DF2": 0.91, "RPBE": 0.91, "BEEF-vdW": 0.89, "r²SCAN+rVV10": 0.97, "range": "0.08 eV, 9% of their mean size"}, "rev-vdW-DF2_zero_point_change_to_the_top_eV": -0.04, "rev-vdW-DF2_prefactor_at_300_°C_per_s": "9.7e+12", "log10_rate_constant_per_s": {"rev-vdW-DF2": [3.6, 5.3, 6.5], "RPBE": [3.6, 5.3, 6.5], "BEEF-vdW": [3.9, 5.5, 6.7], "r²SCAN+rVV10": [3.0, 4.8, 6.1], "range": [0.9, 0.7, 0.6]}}, "top_in_rev-vdW-DF2": {"depth_Å": 0.88, "height_over_the_clean_face's_outermost_atoms_Å": -0.77, "nearest_neighbours_Å": {"Ru": [1.83, 1.92, 1.97]}, "nearest_other_guest_Å": 2.75, "bader_charge_e": -0.89, "largest_move_of_a_film_atom_Å": 0.84, "strain_energy_of_the_film_without_its_guests_on_the_structures_mesh_eV": 2.44, "wavenumbers_cm-1": "500 786", "it_and_its_neighbours_Å": "N 0.00 0.00 -0.77; Ru 0.19 -0.93 0.79; Ru -1.37 0.14 -2.10; Ru 1.45 0.15 -2.09; N -2.67 -2.27 1.14; N 1.73 0.17 1.36"}, "minima_on_its_two_sides_in_rev-vdW-DF2": {"outer": {"is": "shallow", "depth_Å": 0.67, "eV_against_the_top_on_the_structures_mesh": -0.08}, "inner": {"is": "shallow", "depth_Å": 1.56, "eV_against_the_top_on_the_structures_mesh": -0.92}}}, "from the shallow state to the deep state": {"route": "PET-MAD's route has 2 saddles, of which DFT tried the highest 2. DFT tried the tops of 2 routes.", "inward": {"barrier_eV": {"rev-vdW-DF2": 1.73, "RPBE": 1.6, "BEEF-vdW": 1.63, "r²SCAN+rVV10": 1.79, "range": "0.19 eV, 11% of their mean size"}, "rev-vdW-DF2_zero_point_change_to_the_top_eV": -0.02, "rev-vdW-DF2_prefactor_at_300_°C_per_s": "8.1e+12", "log10_rate_constant_per_s": {"rev-vdW-DF2": [-5.3, -2.1, 0.2], "RPBE": [-3.9, -1.0, 1.1], "BEEF-vdW": [-4.3, -1.2, 0.9], "r²SCAN+rVV10": [-6.0, -2.6, -0.3], "range": [2.1, 1.6, 1.4]}}, "outward": {"barrier_eV": {"rev-vdW-DF2": 1.36, "RPBE": 1.2, "BEEF-vdW": 1.23, "r²SCAN+rVV10": 1.38, "range": "0.18 eV, 14% of their mean size"}, "rev-vdW-DF2_zero_point_change_to_the_top_eV": 0.0, "rev-vdW-DF2_prefactor_at_300_°C_per_s": "5.8e+12", "log10_rate_constant_per_s": {"rev-vdW-DF2": [-1.8, 0.8, 2.6], "RPBE": [-0.1, 2.1, 3.7], "BEEF-vdW": [-0.4, 1.9, 3.5], "r²SCAN+rVV10": [-2.0, 0.6, 2.4], "range": [1.9, 1.5, 1.3]}}, "top_in_rev-vdW-DF2": {"depth_Å": 2.04, "height_over_the_clean_face's_outermost_atoms_Å": -2.11, "nearest_neighbours_Å": {"Ru": [1.84, 1.84, 1.84, 2.15, 2.16]}, "nearest_other_guest_Å": 3.55, "bader_charge_e": -0.94, "largest_move_of_a_film_atom_Å": 0.3, "strain_energy_of_the_film_without_its_guests_on_the_structures_mesh_eV": 2.72, "wavenumbers_cm-1": "776 783", "it_and_its_neighbours_Å": "N 0.00 0.00 -2.11; Ru -1.59 0.92 -2.18; Ru 0.03 -1.84 -1.95; Ru 1.60 0.90 -1.95; Ru -0.03 0.01 -4.25; Ru 0.09 -0.05 0.05; N 2.76 -1.59 1.18; N -1.25 0.72 1.13"}, "minima_on_its_two_sides_in_rev-vdW-DF2": {"outer": {"is": "shallow", "depth_Å": 1.56, "eV_against_the_top_on_the_structures_mesh": -1.71}, "inner": {"is": "deep", "depth_Å": 2.68, "eV_against_the_top_on_the_structures_mesh": -0.91}}}}, "run_times": ["rev-vdW-DF2 single points on a crystal at several volumes in VASP (2 atoms): 370 s on 16 vCPUs (AMD EPYC).", "RPBE single points on a crystal at several volumes in VASP (2 atoms): 45 s on 16 vCPUs (AMD EPYC).", "BEEF-vdW single points on a crystal at several volumes in VASP (2 atoms): 384 s on 16 vCPUs (AMD EPYC).", "r²SCAN+rVV10 single points on a crystal at several volumes in VASP (2 atoms): 132 s on 16 vCPUs (AMD EPYC).", "a search with the learned potential PET-MAD, 9 runs (54 to 57 atoms): 13 to 2,140 s each on 16 vCPUs (AMD EPYC, Intel Xeon).", "rev-vdW-DF2 relaxation of a slab in VASP, with the learned potential PET-MAD choosing the steps, 17 runs (54 to 57 atoms): 719 to 2,423 s each on 16 vCPUs (AMD EPYC, Intel Xeon).", "rev-vdW-DF2 single point on a slab in VASP, with Bader's charges by critic2, 9 runs (54 to 57 atoms): 633 to 1,783 s each on 16 vCPUs (AMD EPYC, Intel Xeon).", "RPBE, BEEF-vdW and r²SCAN+rVV10 single points on a slab in VASP, 6 runs (54 to 57 atoms): 3,538 to 5,729 s each on 16 vCPUs (AMD EPYC, Intel Xeon).", "rev-vdW-DF2 test for spin in VASP (54 atoms): 2,623 s on 16 vCPUs (AMD EPYC).", "rev-vdW-DF2 test for spin, force constants of a guest, and single point without it in VASP, 5 runs (57 atoms): 2,271 to 3,958 s each on 16 vCPUs (AMD EPYC, Intel Xeon).", "rev-vdW-DF2 search for a saddle in VASP, with the learned potential PET-MAD choosing the steps, 12 runs (57 atoms): 1,255 to 2,999 s each on 16 vCPUs (AMD EPYC, Intel Xeon).", "rev-vdW-DF2 band between two minima in VASP, with the learned potential PET-MAD choosing the steps (57 atoms): 2,046 s on 32 vCPUs (AMD EPYC).", "rev-vdW-DF2 relaxations from a saddle's two sides in VASP, with the learned potential PET-MAD choosing the steps, 3 runs (57 atoms): 1,619 to 2,988 s each on 16 vCPUs (AMD EPYC, Intel Xeon).", "rev-vdW-DF2 relaxation of a molecule, and its single points in four functionals, in VASP, 2 runs (2 to 4 atoms): 132 to 197 s each on 16 vCPUs (AMD EPYC, Intel Xeon)."]}